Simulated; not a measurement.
{"formula": "Sc3Zr4TaN8", "space_group": "R-3m", "property": "orbital make-up of the electronic states", "method": {"name": "r²SCAN, with Löwdin's projections of the states", "program": "our DFT code", "known_error": "In our tests on 61 crystals, our DFT code and VASP agreed within 0.05 eV on a centre and 1 point on a share nine times in ten, but another choice of orbitals often changes a share by 10 to 60% of itself, and typically moves a centre by 0.1 eV, or by 0.3 for an early metal's d and 0.7 for a metal's p."}, "notes": ["Our DFT code projects the states on free atoms' orbitals, made orthogonal by Löwdin's method, and our own script averages over energy, so counts and shares are approximate.", "A shell's centre is the mean energy of the middle 80% of its filled states, over all its element's atoms, and its marks are the means around their 10% and 90% points. Its count includes its share of the bonds, so a formally empty shell has one too.", "What a shell has below the lowest energy that is counted, as in the 2s bands of N, O and F, is left out, so its count can be short.", "Energies are from the Fermi level, and states are counted down to −12 eV. A shell may have gaps between its marks, so its centre is a mean and needn't be a level. Weight in a distant band can pull a mark far out, and the centre too.", "Densities of states are of both spins, and are converged to about 5%, except beside narrow peaks and in dips. Those at the Fermi level are averaged over about 0.1 eV, so beside a steep edge they take in its tail.", "The rest of the states lies in shells that aren't named, such as most elements' outer s, or in no orbital, as between the atoms. Most metals' empty p shells aren't projected on, so their neighbours' counts and shares take in part of that weight.", "The d shell of Sc is wide enough to take in part of the neighbours' states, so its weight in the filled states and at the Fermi level can be too high.", "These states are calculated without spin–orbit coupling, which would split Ta 5d."], "values": {"filled_shells": {"Sc 3d": {"electrons_per_atom": 1.5, "centre_eV": -4.26, "lower_mark_eV": -6.4, "upper_mark_eV": -0.7}, "Zr 4d": {"electrons_per_atom": 2.4, "centre_eV": -4.37, "lower_mark_eV": -6.7, "upper_mark_eV": -0.6}, "Ta 5d": {"electrons_per_atom": 3.1, "centre_eV": -4.56, "lower_mark_eV": -6.8, "upper_mark_eV": -0.6}, "N 2p": {"electrons_per_atom": 4.2, "centre_eV": -5.13, "lower_mark_eV": -6.7, "upper_mark_eV": -3.5}}, "states_at_the_fermi_level_per_eV_per_atom": 0.28, "mean_states_per_eV_per_atom_in_ranges_from_the_fermi_level": {"−1.5 to 0 eV": 0.19, "−0.3 to 0 eV": 0.23, "0 to 0.3 eV": 0.31, "0 to 1.5 eV": 0.37}, "shares_at_the_fermi_level_percent": {"Zr 4d": 46, "Sc 3d": 19, "N 2p": 17, "Ta 5d": 14, "the rest": 3}, "states_at_the_fermi_level_per_eV_per_atom_of_its_element": {"Sc 3d": 0.28, "Zr 4d": 0.51, "Ta 5d": 0.64, "N 2p": 0.096}}, "structure": {"cell": {"a": 6.392, "c": 15.66}, "sites": [["Sc", "9d", 0.5, 0, 0.5], ["Zr", "3a", 0, 0, 0], ["Zr", "9e", 0.5, 0, 0], ["Ta", "3b", 0, 0, 0.5], ["N", "6c", 0, 0, 0.2495], ["N", "18h", 0.1647, 0.8353, 0.5804]], "relaxed_in": "r²SCAN", "starting_structure": "a calculated one from the Alexandria database"}, "ground_state": {"method": "r²SCAN", "program": "our DFT code", "energy_above_hull_meV_per_atom": 52, "magnetic_order": "none"}, "notes_on_the_results": {"notes": ["Within 1.5 eV of the Fermi level the density of states, per eV and atom and averaged over about 0.1 eV, is highest (0.44) at +1.30 eV. Within 1.5 eV of the Fermi level it is lowest (0.11) at the lower end of that range."]}, "run_times": {"this_property": ["Our DFT code, r²SCAN single point with density of states (16 atoms, 7×7×7 k-mesh, 13×13×13 k-mesh for the density of states): 21 s on 16 vCPUs (AMD EPYC)."]}}